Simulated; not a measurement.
{"formula": "SiO2", "space_group": "Pmmn", "property": "band gap", "method": {"name": "HSE06, without phonons or spin–orbit coupling, but for the values that name the coupling", "program": "dft"}, "caution": "The crystal's structure or ground state is in some doubt; see the notes after the results.", "structure": {"origin_choice": 2, "cell": {"a": 5.235, "b": 21.942, "c": 11.331}, "sites": [["Si", "2a", 0.25, 0.25, 0.3032], ["Si", "2b", 0.25, 0.75, 0.5331], ["Si", "4e", 0.25, 0.0421, 0.9899], ["Si", "4e", 0.25, 0.0773, 0.7242], ["Si", "4e", 0.25, 0.1173, 0.2262], ["Si", "4e", 0.25, 0.5633, 0.6485], ["Si", "4e", 0.25, 0.6221, 0.4011], ["O", "4c", 0, 0, 0], ["O", "4e", 0.25, 0.0084, 0.6753], ["O", "4e", 0.25, 0.0777, 0.8661], ["O", "4e", 0.25, 0.0918, 0.0937], ["O", "4e", 0.25, 0.1906, 0.2198], ["O", "4e", 0.25, 0.5729, 0.5075], ["O", "4e", 0.25, 0.6904, 0.451], ["O", "4f", 0.0003, 0.25, 0.3854], ["O", "8g", 0.0002, 0.0944, 0.2959], ["O", "8g", 0.0001, 0.6124, 0.3212]], "relaxed_in": "r²SCAN", "starting_structure": "a calculated one from the Materials Project"}, "values": {"band_gap_eV": 7.29, "gap_type": "direct", "valence_top_at": "Γ", "conduction_bottom_at": "Γ", "least_direct_gap_eV": 7.29, "band_gap_with_spin_orbit_eV": 7.29}, "measured": ["Measured on SiO2 (phase not stated): band gap 9.0 eV (indirect).", "Measured on SiO2 (amorphous, fused silica): band gap 9.0 eV (298 K).", "Measured on SiO2 (P42/mnm): optical gap 8.75 eV (single crystal, 290 K, optical absorption threshold)."], "ground_state": {"method": "r²SCAN", "program": "dft", "energy_above_hull_meV_per_atom": 20, "band_gap_eV": 6.2, "magnetic_order": "none"}, "notes_on_the_results": {"notes": ["Spin–orbit coupling doesn't change the gap in r²SCAN on this structure, and so is taken not to change HSE06's.", "The remaining notes are on the crystal's structure and ground state.", "The crystal lies 20 meV per atom above another structure of this formula, a measured one (COD 9005017) in space group P3_221."], "on_the_method": {"known_error": "In our tests on 19 crystals other than halides to which it gave over 6 eV, HSE06 missed the measured gap, mostly an edge of absorption, by 0.65 eV on average, and was usually too narrow."}}, "run_times": {"this_property": ["HSE06 single point with band energies (72 atoms, 6 k-points, bands at 6 k-points): 82 s on 32 vCPUs (Intel Xeon).", "r²SCAN+SOC single point with band energies (72 atoms, 8 k-points, with a search for the band edges over many further k-points): 90 s on 16 vCPUs (Intel Xeon).", "Together these used 68 vCPU-minutes.", "Of these, the runs added for a study of the band edges with spin–orbit coupling (methods run: r²SCAN+SOC) used 24 vCPU-minutes.", "A calculation may also rest on runs that weren't added for it."]}}